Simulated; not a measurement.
{"formula": "CuSH", "space_group": "P2_1", "property": "effective masses", "method": {"name": "r²SCAN+rVV10 without spin–orbit coupling or phonons, as the bare bands' conductivity masses, averaged over each edge's carriers at 300 K", "program": "The DFT code and BoltzTraP2 26.3.1", "known_error": "In our tests against HSE06 with spin–orbit coupling, r²SCAN's mean masses were 8% off for the electrons of 12 semiconductors and 13% off for the holes of nine, which were mostly too light."}, "notes": ["The layers lie in the ab plane.", "A carrier's mass is the harmonic mean over directions.", "The distance to the next band is the least at one k-point, among the states within 0.1 eV of the edge.", "Coordinates of k are in the reciprocal axes of the conventional cell.", "The remaining notes are on the crystal's structure and ground state.", "r²SCAN+rVV10 puts Cu's and Ag's filled d levels too high, so such a compound's gap is typically 0.6 to 1.1 eV too narrow, and can close."], "values": {"electron_mass_mₑ": 0.46, "electron_masses_by_direction_mₑ": {"at 19° from [10−1]": 0.33, "along b": 0.46, "at 4° from [101]": 0.72}, "electron_mass_within_layers_mₑ": 0.42, "electron_density_of_states_mass_mₑ": 0.96, "effective_density_of_conduction_states_at_300_K_per_cm3": 2.4e+19, "conduction_bottom_at": "near k = (0.5, 0.46, 0)", "distance_to_the_next_conduction_band_eV": 0.0, "hole_mass_mₑ": 1.5, "hole_masses_by_direction_mₑ": {"along a": 0.75, "along b": 2.6, "normal to the ab plane": 4.2}, "hole_mass_within_layers_mₑ": 1.2, "hole_density_of_states_mass_mₑ": 1.9, "effective_density_of_valence_states_at_300_K_per_cm3": 6.7e+19, "valence_top_at": "Γ", "distance_to_the_next_valence_band_eV": 0.71}, "structure": {"cell": {"a": 4.009, "b": 4.12, "c": 5.14, "beta": 94.82}, "sites": [["Cu", "2a", 0.1889, 0, 0.0912], ["H", "2a", 0.2394, 0.843, 0.5504], ["S", "2a", 0.286, 0.6476, 0.7646]], "relaxed_in": "r²SCAN+rVV10", "starting_structure": "a calculated one from the Alexandria database"}, "ground_state": {"method": "r²SCAN+rVV10", "program": "dft", "energy_above_hull_meV_per_atom": 34, "magnetic_order": "none"}, "notes_on_the_results": {"notes": ["The conduction band comes within 0.02 eV of its bottom at Γ too.", "The remaining notes are on the crystal's structure and ground state.", "Another structure of this formula, one from our own calculations in space group P2_12_12_1, lies 29 meV per atom below the crystal."]}, "run_times": {"this_property": ["r²SCAN+rVV10 single point with band energies, 3 runs (6 atoms, 120 k-points): from 8 s (bands at 1 k-point) to 21 s (bands at 258 k-points) on 4 vCPUs (Intel Xeon), summing to 38 s.", "r²SCAN+rVV10 single point with band energies, 3 runs (6 atoms, 120 k-points): from 3 s (bands at 320 k-points) to 7 s (bands at 283 k-points) on 16 vCPUs, summing to 16 s.", "BoltzTraP2, band interpolation and Boltzmann transport (6 atoms, 3 bands, 685 irreducible k-points): 9 s on 4 vCPUs (AMD EPYC).", "Together these used 7.4 vCPU-minutes."]}}